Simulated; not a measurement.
{"material": "amorphous Sc₀.₈Y₀.₂O₁.₅ on monolayer MoS₂", "family": "amorphous insulators on monolayer channels", "design": {"channel": "MoS2", "host": "Sc", "guest": "Y", "share": 0.2, "nitrogen": 0}, "what": "one periodic stack of amorphous Sc₀.₈Y₀.₂O₁.₅ and monolayer MoS₂, with two interfaces", "formula": "Mo12Sc37Y9H8O73S24", "method": "A stack is periodic, with one perfect trigonal prismatic sheet of 12 formula units between the two faces of a film of the insulator. The film was melted and quenched alone by the learned potential PET-MAD, with every mass set to 25 u, and four hydrogens on each face, which extra anions balance (two H₂O in an oxide). Restraints kept it within 21 Å, the anions apart, and each hydrogen on an anion near its face. That potential, with D3's dispersion, laid the sheet on the film and set the stack's height. Then r²SCAN+rVV10 relaxed its atoms for up to about eight steps at Γ, and r²SCAN at one other k-point lined up the sheet and the film's middle by the potentials at their atoms. The insulator's edges are medians over 5 cells of the glass alone, which PET-MAD quenched and r²SCAN relaxed. They are from PBE0 with 1/ε∞ of exact exchange, in one snapshot of PET-MAD's zero-point and 300 K vibrations. The sheet is cut from the 2H crystal, as r²SCAN+rVV10 relaxes that. Its edges are the free sheet's in HSE06, each moved as spin–orbit coupling moves r²SCAN's. The code is our DFT code, but for the crystal, the spin–orbit shifts and the glass's ε∞, which are VASP's. VASP is version 6.6.1, in our patched build r9 for the channel, and our patched build r10 for the permittivity. Stacks and cells of the glass are tested by their structures, with limits of our own, and those that fail are left out of the means. A stack fails if its film flew apart in the melt, if its film is polarised, if it holds a molecule of N₂, or if it partly crystallised. A cell of the glass fails for either of the last two reasons, and also counts as partly crystallised if neighbouring cations' bond-order vectors q₆ overlap by over 0.5 on average. One with a bond between two anions is also run in r²SCAN on 2×2×2 k-points, and fails unless it has a gap of at least 0.5 eV there. Any that fail several tests are counted under only one. The method's own check against measurements was made without these tests. A film counts as polarised if its ions' formal charges, such as −2 for O, add up to a dipole of over 15 e Å, or if its potential varies by over 1 eV with depth. That potential is r²SCAN's at the atoms, less the bulk glass's, averaged over each of six layers 3 Å deep, and without the part that the two surfaces share in the median of this design's films. PET-MAD gives forces in two ways, as the gradient of its energy and by a quicker direct prediction, which needn't agree with it. The glass alone was quenched with the gradient. The stacks, and the glasses in the method's own check against measurements, were quenched with the direct forces.", "check_against_measurements": {"summary": "This method failed its check, against 20 barriers for holes by photoemission on MoS₂ and WS₂ of one or more layers. A change of insulator was 1.31 eV off (root mean square), where 0.5 was allowed and predicting no change gives 1.28. The values were 1.0 eV off, and the worst, one each of TiO₂ and ZnO, 2.5 eV. Three changes of channel on silica were 0.95 eV off, against 0.57. Six conduction edges by internal photoemission were from 0.4 eV too low to 1.4 eV too high. These figures are from before hydrogen was tethered to the anions in the melt. The channel's gap, which the barrier for electrons subtracts, is unchecked, as are the density, the permittivity and the bonds.", "properties": {}}, "caveats": ["A stack has a gap if r²SCAN gives it over 0.3 eV at its one k-point. The others are averaged in, and the mean is unsound if they are the majority.", "By our own rule, a cell is partly crystallised if its cations' strongest Bragg peak is over half a perfect crystal's. Glassy ones have 0.15 to 0.4 of it, and some lie between.", "The hybrid's gaps of these glasses can miss those of real films by about 2 eV either way. Silica's is 9.9 eV against a measured 8.9 (Afanas'ev and Stesmans, 2000).", "The quick quench leaves defects in some films, such as molecules of water, or silicon with under four anions."], "caution": "Some of these results are doubtful; see the notes after them.", "this_stack": {"electron_barrier_ev": 3.131, "hole_barrier_ev": 0.681, "r2scan_gap_at_one_k_point_ev": 1.778}, "mean_of_all_stacks": {"electron_barrier_ev": 3.258, "hole_barrier_ev": 0.554, "percent_with_a_gap": 100.0}, "stacks_in_the_mean": "14 of 16", "partly_crystallised": false, "strongest_bragg_peak_of_the_cations": 0.266, "closest_pair_across_without_hydrogen": {"atoms": "S–O", "angstrom": 2.64}, "hydrogens_on_no_anion": 0, "oxygens_with_two_or_more_hydrogens": 0, "quench_ps": 14.4, "structure_from_learned_potential": {"lattice_angstrom": [[11.0, 0.0, 0.0], [-5.5, 9.526, 0.0], [0.0, 0.0, 23.706]], "sites_fractional": [["Mo", 0.1658, 0.6809, 0.0592], ["S", 0.8312, 0.3457, 0.996], ["S", 0.8332, 0.3486, 0.1274], ["Mo", 0.3334, 0.013, 0.06], ["S", 0.9969, 0.6789, 0.9941], ["S", 0.998, 0.6801, 0.1247], ["Mo", 0.1662, 0.1782, 0.0603], ["S", 0.8306, 0.8454, 0.9956], ["S", 0.8312, 0.844, 0.1265], ["Mo", 0.3328, 0.5113, 0.0587], ["S", 0.9965, 0.1787, 0.9972], ["S", 0.9995, 0.1792, 0.1266], ["Mo", 0.499, 0.8463, 0.0598], ["S", 0.1641, 0.5126, 0.9943], ["S", 0.1688, 0.5149, 0.1236], ["Mo", 0.499, 0.3452, 0.0596], ["S", 0.1663, 0.0118, 0.9947], ["S", 0.1659, 0.012, 0.1259], ["Mo", 0.6645, 0.6777, 0.0605], ["S", 0.3315, 0.3435, 0.9935], ["S", 0.3324, 0.3457, 0.1246], ["Mo", 0.8297, 0.0107, 0.0618], ["S", 0.5, 0.6798, 0.9941], ["S", 0.4963, 0.6779, 0.1254], ["Mo", 0.6652, 0.1793, 0.0615], ["S", 0.3336, 0.8473, 0.9936], ["S", 0.3329, 0.8466, 0.1247], ["Mo", 0.8304, 0.5126, 0.0605], ["S", 0.5007, 0.179, 0.9946], ["S", 0.4978, 0.1794, 0.1261], ["Mo", 0.9981, 0.8456, 0.0602], ["S", 0.6653, 0.5124, 0.9945], ["S", 0.664, 0.5121, 0.126], ["Mo", 0.998, 0.3466, 0.0614], ["S", 0.6665, 0.0141, 0.9951], ["S", 0.6629, 0.0108, 0.1271], ["O", 0.4275, 0.3871, 0.4468], ["O", 0.6162, 0.0148, 0.4915], ["O", 0.334, 0.9307, 0.2747], ["Sc", 0.8846, 0.7889, 0.5444], ["O", 0.5078, 0.0275, 0.8393], ["Sc", 0.5072, 0.9967, 0.6864], ["O", 0.0308, 0.0781, 0.7736], ["Sc", 0.4819, 0.4382, 0.3086], ["Sc", 0.0032, 0.4902, 0.258], ["O", 0.0932, 0.8802, 0.8085], ["O", 0.8868, 0.0714, 0.521], ["Sc", 0.7169, 0.2425, 0.4882], ["O", 0.5218, 0.1125, 0.3672], ["O", 0.934, 0.4741, 0.6494], ["O", 0.7162, 0.1384, 0.2937], ["Sc", 0.9079, 0.8821, 0.8235], ["Sc", 0.1492, 0.2125, 0.8384], ["Sc", 0.0275, 0.7149, 0.7598], ["Sc", 0.4154, 0.2038, 0.4004], ["Sc", 0.1867, 0.0329, 0.7482], ["O", 0.1614, 0.3822, 0.5522], ["O", 0.0335, 0.8886, 0.355], ["Sc", 0.4744, 0.8982, 0.567], ["Sc", 0.2468, 0.3567, 0.4], ["O", 0.8607, 0.2692, 0.427], ["Sc", 0.672, 0.2887, 0.3198], ["O", 0.8747, 0.4195, 0.3244], ["O", 0.8422, 0.785, 0.4585], ["Sc", 0.5783, 0.6583, 0.6086], ["O", 0.6334, 0.3543, 0.8472], ["O", 0.1724, 0.6737, 0.7935], ["O", 0.3168, 0.2116, 0.8053], ["O", 0.6949, 0.8059, 0.6723], ["O", 0.6713, 0.9333, 0.368], ["O", 0.3539, 0.2242, 0.5872], ["O", 0.5326, 0.5761, 0.7869], ["O", 0.5006, 0.7775, 0.28], ["O", 0.0786, 0.8546, 0.6925], ["O", 0.7623, 0.6345, 0.6115], ["O", 0.6294, 0.0016, 0.6227], ["O", 0.9134, 0.2757, 0.7511], ["O", 0.9533, 0.9299, 0.613], ["Sc", 0.0155, 0.3702, 0.6114], ["O", 0.3041, 0.2499, 0.3408], ["Sc", 0.2902, 0.3693, 0.6122], ["O", 0.8429, 0.2961, 0.8625], ["O", 0.6354, 0.1608, 0.738], ["O", 0.8716, 0.5067, 0.7685], ["O", 0.0877, 0.3799, 0.2401], ["Sc", 0.0628, 0.9881, 0.4375], ["O", 0.1692, 0.4635, 0.4455], ["O", 0.0961, 0.9309, 0.5202], ["O", 0.2372, 0.1825, 0.6839], ["O", 0.4885, 0.8468, 0.7431], ["O", 0.1571, 0.6651, 0.2178], ["O", 0.3656, 0.96, 0.6184], ["Y", 0.6588, 0.5673, 0.4318], ["Y", 0.0403, 0.443, 0.8116], ["Sc", 0.7934, 0.3522, 0.7082], ["Sc", 0.4471, 0.9673, 0.4391], ["Sc", 0.6967, 0.5238, 0.8024], ["O", 0.2538, 0.964, 0.4237], ["O", 0.1923, 0.3667, 0.7793], ["Y", 0.3115, 0.5907, 0.2562], ["Y", 0.131, 0.7596, 0.4889], ["O", 0.7419, 0.9131, 0.8073], ["O", 0.931, 0.1782, 0.6439], ["Sc", 0.0203, 0.2599, 0.4898], ["O", 0.5925, 0.3823, 0.3702], ["Sc", 0.4864, 0.2966, 0.6617], ["Sc", 0.5056, 0.7224, 0.3663], ["Y", 0.181, 0.8092, 0.3489], ["Sc", 0.8525, 0.1455, 0.3575], ["O", 0.0674, 0.2957, 0.3502], ["Sc", 0.531, 0.9627, 0.3101], ["Sc", 0.4761, 0.325, 0.5194], ["O", 0.8086, 0.6829, 0.8632], ["O", 0.3443, 0.4085, 0.2474], ["Sc", 0.8156, 0.4817, 0.5824], ["Sc", 0.4986, 0.1967, 0.8019], ["O", 0.5475, 0.6972, 0.4488], ["Sc", 0.8082, 0.0016, 0.6012], ["O", 0.4245, 0.7034, 0.5874], ["Sc", 0.0313, 0.4719, 0.3864], ["O", 0.8255, 0.7304, 0.7557], ["Y", 0.8374, 0.8637, 0.3372], ["O", 0.7039, 0.8144, 0.5504], ["O", 0.1726, 0.403, 0.6657], ["O", 0.6534, 0.65, 0.3454], ["O", 0.459, 0.4698, 0.6663], ["Sc", 0.3581, 0.8644, 0.7968], ["Sc", 0.7359, 0.9126, 0.4695], ["O", 0.39, 0.8269, 0.3759], ["O", 0.4602, 0.4919, 0.5539], ["Sc", 0.8643, 0.7786, 0.6721], ["Y", 0.7273, 0.103, 0.81], ["Sc", 0.1479, 0.2602, 0.2793], ["Y", 0.188, 0.0034, 0.61], ["O", 0.9039, 0.0205, 0.4064], ["O", 0.6597, 0.324, 0.634], ["O", 0.9687, 0.6582, 0.5485], ["O", 0.1121, 0.3527, 0.882], ["O", 0.1473, 0.5916, 0.3191], ["O", 0.6883, 0.428, 0.5063], ["O", 0.9341, 0.0635, 0.2809], ["Y", 0.3556, 0.5894, 0.5056], ["Sc", 0.3859, 0.408, 0.7508], ["O", 0.9992, 0.0409, 0.8835], ["Sc", 0.6232, 0.7684, 0.7525], ["O", 0.5512, 0.3567, 0.7414], ["O", 0.3573, 0.0067, 0.7438], ["O", 0.8765, 0.3345, 0.5428], ["O", 0.4934, 0.1705, 0.4765], ["O", 0.3659, 0.5246, 0.3451], ["O", 0.0451, 0.6475, 0.4137], ["O", 0.3419, 0.7986, 0.498], ["O", 0.5917, 0.3594, 0.2585], ["Sc", 0.055, 0.2306, 0.7135], ["O", 0.1499, 0.1933, 0.4548], ["H", 0.8761, 0.0692, 0.2515], ["H", 0.5733, 0.3392, 0.2189], ["H", 0.2049, 0.7641, 0.2274], ["H", 0.3312, 0.998, 0.2497], ["H", 0.0438, 0.3176, 0.9119], ["H", 0.8035, 0.6597, 0.9024], ["H", 0.7722, 0.3264, 0.8663], ["H", 0.9783, 0.0343, 0.923]]}, "structure_after_r2scan": {"lattice_angstrom": [[11.0, 0.0, 0.0], [-5.5, 9.526, 0.0], [0.0, 0.0, 23.706]], "sites_fractional": [["Mo", 0.0837, 0.6567, 0.059], ["S", 0.7487, 0.3222, 0.9935], ["S", 0.7502, 0.3218, 0.1257], ["Mo", 0.2513, 0.9907, 0.059], ["S", 0.9157, 0.6561, 0.9943], ["S", 0.9178, 0.6545, 0.1263], ["Mo", 0.0832, 0.155, 0.0601], ["S", 0.7493, 0.821, 0.9948], ["S", 0.7501, 0.8223, 0.1269], ["Mo", 0.2482, 0.4874, 0.0605], ["S", 0.915, 0.1536, 0.9948], ["S", 0.9162, 0.156, 0.126], ["Mo", 0.4161, 0.8225, 0.0597], ["S", 0.0834, 0.4896, 0.9937], ["S", 0.079, 0.4884, 0.1243], ["Mo", 0.4171, 0.3226, 0.0605], ["S", 0.0829, 0.9874, 0.9948], ["S", 0.085, 0.9895, 0.1262], ["Mo", 0.5832, 0.6548, 0.061], ["S", 0.2506, 0.3215, 0.9946], ["S", 0.2488, 0.3205, 0.126], ["Mo", 0.7487, 0.9876, 0.0606], ["S", 0.4162, 0.6541, 0.9947], ["S", 0.4152, 0.655, 0.1263], ["Mo", 0.5834, 0.1552, 0.0598], ["S", 0.2513, 0.8235, 0.9928], ["S", 0.2493, 0.8253, 0.1236], ["Mo", 0.7498, 0.4885, 0.06], ["S", 0.4184, 0.1577, 0.9934], ["S", 0.4171, 0.1553, 0.1261], ["Mo", 0.9165, 0.8221, 0.0609], ["S", 0.5834, 0.4895, 0.9942], ["S", 0.584, 0.4882, 0.1264], ["Mo", 0.9153, 0.3219, 0.0591], ["S", 0.5834, 0.9884, 0.994], ["S", 0.5821, 0.9884, 0.1262], ["O", 0.4537, 0.3909, 0.4466], ["O", 0.6404, 0.0207, 0.4918], ["O", 0.3612, 0.9303, 0.2733], ["Sc", 0.9091, 0.7958, 0.5444], ["O", 0.5288, 0.0353, 0.8393], ["Sc", 0.5287, 0.0047, 0.6863], ["O", 0.0499, 0.0855, 0.7731], ["Sc", 0.5138, 0.4449, 0.3105], ["Sc", 0.0401, 0.4981, 0.2565], ["O", 0.1094, 0.8894, 0.8102], ["O", 0.9097, 0.0775, 0.52], ["Sc", 0.7408, 0.2476, 0.4876], ["O", 0.5493, 0.117, 0.3672], ["O", 0.9544, 0.4799, 0.6495], ["O", 0.7454, 0.1428, 0.2946], ["Sc", 0.9238, 0.8916, 0.8232], ["Sc", 0.1654, 0.2208, 0.8378], ["Sc", 0.0454, 0.7236, 0.7611], ["Sc", 0.4448, 0.21, 0.4004], ["Sc", 0.2071, 0.0409, 0.7493], ["O", 0.1842, 0.3915, 0.5526], ["O", 0.0595, 0.8924, 0.3542], ["Sc", 0.4969, 0.9048, 0.5674], ["Sc", 0.2736, 0.3616, 0.4014], ["O", 0.8863, 0.2755, 0.4259], ["Sc", 0.7031, 0.295, 0.3203], ["O", 0.9065, 0.4279, 0.3209], ["O", 0.8681, 0.7911, 0.4583], ["Sc", 0.6013, 0.6638, 0.6081], ["O", 0.6511, 0.3637, 0.8484], ["O", 0.1915, 0.6833, 0.7939], ["O", 0.3332, 0.2165, 0.8073], ["O", 0.7177, 0.8149, 0.6709], ["O", 0.6991, 0.9368, 0.3689], ["O", 0.3736, 0.2297, 0.5881], ["O", 0.5504, 0.5831, 0.7859], ["O", 0.5319, 0.7827, 0.2807], ["O", 0.0998, 0.8638, 0.6939], ["O", 0.7869, 0.6424, 0.6113], ["O", 0.6516, 0.0087, 0.6227], ["O", 0.9332, 0.2848, 0.7506], ["O", 0.9769, 0.9371, 0.6127], ["Sc", 0.0379, 0.3775, 0.6119], ["O", 0.331, 0.2548, 0.3416], ["Sc", 0.3123, 0.3766, 0.6123], ["O", 0.8628, 0.3052, 0.8633], ["O", 0.6553, 0.1699, 0.7381], ["O", 0.8901, 0.5155, 0.7694], ["O", 0.1218, 0.384, 0.2396], ["Sc", 0.0887, 0.9942, 0.4375], ["O", 0.1942, 0.4685, 0.4451], ["O", 0.1203, 0.9363, 0.5204], ["O", 0.262, 0.1952, 0.6862], ["O", 0.5078, 0.8537, 0.7418], ["O", 0.2013, 0.6723, 0.2157], ["O", 0.3882, 0.9676, 0.6188], ["Y", 0.6848, 0.573, 0.4336], ["Y", 0.0615, 0.453, 0.8107], ["Sc", 0.8133, 0.3613, 0.7087], ["Sc", 0.4711, 0.9722, 0.4398], ["Sc", 0.7133, 0.532, 0.8027], ["O", 0.279, 0.9691, 0.4236], ["O", 0.2103, 0.3738, 0.7799], ["Y", 0.3454, 0.5929, 0.2577], ["Y", 0.1538, 0.7644, 0.4888], ["O", 0.759, 0.9216, 0.8056], ["O", 0.9538, 0.1843, 0.6434], ["Sc", 0.0451, 0.2684, 0.4904], ["O", 0.6231, 0.3877, 0.3715], ["Sc", 0.5045, 0.3012, 0.6631], ["Sc", 0.5316, 0.7269, 0.3677], ["Y", 0.2086, 0.8153, 0.349], ["Sc", 0.8819, 0.1501, 0.358], ["O", 0.0963, 0.3024, 0.3503], ["Sc", 0.5596, 0.9669, 0.3109], ["Sc", 0.4978, 0.3284, 0.5202], ["O", 0.8213, 0.6933, 0.8636], ["O", 0.3783, 0.4115, 0.2473], ["Sc", 0.8359, 0.4867, 0.5825], ["Sc", 0.5168, 0.2043, 0.8032], ["O", 0.5722, 0.7016, 0.4496], ["Sc", 0.83, 0.0073, 0.6008], ["O", 0.4485, 0.71, 0.5877], ["Sc", 0.0589, 0.4772, 0.385], ["O", 0.8437, 0.7393, 0.7559], ["Y", 0.8625, 0.8665, 0.3365], ["O", 0.7278, 0.8202, 0.5496], ["O", 0.1952, 0.4105, 0.6665], ["O", 0.6787, 0.6533, 0.3462], ["O", 0.482, 0.4775, 0.6659], ["Sc", 0.3796, 0.8723, 0.7961], ["Sc", 0.7607, 0.9186, 0.4688], ["O", 0.418, 0.8322, 0.3762], ["O", 0.4826, 0.497, 0.5534], ["Sc", 0.8861, 0.7871, 0.6721], ["Y", 0.7484, 0.1125, 0.8091], ["Sc", 0.1794, 0.264, 0.2813], ["Y", 0.2098, 0.0085, 0.6102], ["O", 0.9325, 0.026, 0.4056], ["O", 0.679, 0.3321, 0.6347], ["O", 0.9903, 0.6625, 0.5477], ["O", 0.125, 0.3589, 0.8829], ["O", 0.178, 0.5991, 0.318], ["O", 0.7107, 0.4316, 0.5065], ["O", 0.9652, 0.0701, 0.2809], ["Y", 0.3794, 0.5969, 0.5058], ["Sc", 0.4033, 0.4143, 0.7497], ["O", 0.0043, 0.0535, 0.8828], ["Sc", 0.6424, 0.7751, 0.7509], ["O", 0.5688, 0.3632, 0.7426], ["O", 0.3785, 0.0158, 0.7442], ["O", 0.8976, 0.3377, 0.543], ["O", 0.5162, 0.174, 0.477], ["O", 0.3933, 0.5283, 0.3453], ["O", 0.0737, 0.653, 0.4127], ["O", 0.365, 0.804, 0.4981], ["O", 0.6195, 0.3634, 0.2596], ["Sc", 0.0748, 0.2373, 0.7134], ["O", 0.1739, 0.1994, 0.4561], ["H", 0.9085, 0.0824, 0.2527], ["H", 0.5899, 0.3433, 0.2209], ["H", 0.2536, 0.769, 0.2296], ["H", 0.3588, 0.0047, 0.2528], ["H", 0.0433, 0.3228, 0.9067], ["H", 0.826, 0.6707, 0.9024], ["H", 0.7911, 0.3344, 0.8662], ["H", 0.9657, 0.0674, 0.917]]}, "definitions": "The barrier for holes is the channel's valence edge less the insulator's, and that for electrons is the insulator's conduction edge less the channel's. By our own rule, the glass's valence edge passes over one filled level for every 20 anions, which in oxides usually puts it 0.2 to 0.7 eV under the highest, and with nitrogen can put it further. Its conduction edge passes over up to as many empty levels that are spread over fewer than ten atoms.", "notes_on_the_results": {"caveats": ["The barriers rest on the dipoles of the film's faces, which the potential and the assumed amount of hydrogen set, and the standard errors leave that out. The potential feels no long-range field, and nothing keeps a film unpolarised. So a stack's barriers are for the film's middle, between faces whose own can differ by up to 1 eV in the stacks that count. An insulator that is grown on a sheet may meet it quite differently, and its screening of the sheet's gap isn't included."]}, "run_times": ["r²SCAN and HSE06 on the channel in our DFT code, 2 runs (3 to 12 atoms): 8 to 30 s each on 16 vCPUs (AMD EPYC, Intel Xeon).", "melt and quench of the film with PET-MAD, 16 runs (127 atoms): 1,062 to 2,477 s each on 4 vCPUs (AMD EPYC, Intel Xeon).", "relaxation of the sheet on the film with PET-MAD and D3, 16 runs (163 atoms): 277 to 875 s each on 4 vCPUs (AMD EPYC, Intel Xeon).", "r²SCAN+rVV10 relaxation of the stack in our DFT code, 16 runs (163 atoms): 62 to 233 s each on 16 vCPUs (AMD EPYC, Intel Xeon).", "melt, quench and vibrations of the glass with PET-MAD, on its energy's gradient, 6 runs (100 atoms): 3,482 to 4,461 s each on 4 vCPUs (AMD EPYC).", "r²SCAN relaxation of the glass in our DFT code, 6 runs (100 atoms): 92 to 617 s each on 16 vCPUs (AMD EPYC, Intel Xeon).", "levels of the glass in our DFT code, once with HSE06 and twice with dielectric-dependent PBE0, 6 runs (100 atoms): 216 to 330 s each on 16 vCPUs (AMD EPYC, Intel Xeon)."]}